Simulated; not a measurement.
{"formula": "Y2Pd5Ge2", "space_group": "P4/mmm", "property": "optical response and colour of a metal", "method": {"name": "r²SCAN", "program": "dft", "known_error": "In our tests on 21 metals, its reflectance near 633 nm missed the measured one by 4 percentage points in the median, but by 19 to 28 in copper, TiN and AuAl₂, and in an earlier test by 38 in VN."}, "notes": ["The spectrum is that of independent particles, without local fields or spin–orbit coupling. The free electrons' damping isn't calculated, but taken as 0.1 eV. The transitions between bands are smeared by 0.1 eV, and their lifetimes, which would smooth peaks and dips, are left out.", "A reflectance is a flat surface's at normal incidence, and the colour is that of its mirror reflection in daylight. They and ε are means over polarisations. The film is free-standing and has that mean ε, and the sunlight is AM1.5G. The sphere is far smaller than the wavelength, and a value for a range is a mean over photon energy.", "The lowest plasmon is taken as the first energy at which ε₁ rises through zero with an ε₂ under 2, or under 5 if that zero is sharp. The strongest peak of energy loss can lie far higher. Over 8 eV ε₁ often grazes zero, so the plasmon can be many eV wide, and another zero could have counted. Its energy hasn't been tested against measurement."], "values": {"unscreened_plasma_energy_of_free_electrons_eV": 3.43, "least_unscreened_plasma_energy_over_polarisations_eV": 3.21, "polarisation_of_plasmon_and_onset": "none, as they are those of the mean ε", "lowest_plasmon_eV": 12.87, "interband_onset_eV": null, "reflectance_percent": {"450 nm": 52, "550 nm": 58, "633 nm": 66, "650 nm": 65}, "permittivity_at_633_nm": {"ε1": -10, "ε2": 25}, "interband_ε2": {"0.5 eV": 55, "0.75 eV": 47, "1 eV": 32, "1.25 eV": 33, "1.5 eV": 33, "2 eV": 22, "3 eV": 9.7, "5 eV": 7.0}, "plasmonic_quality_−ε1/ε2_at_633_nm": 0.42, "colour_CIELAB": {"L*": 82, "a*": 4, "b*": 8, "C*": 9}, "sunlight_absorbed_by_an_opaque_piece_percent": 41, "daylight_through_a_10_nm_film_percent": 27, "width_of_hyperbolic_range_eV": 0.0, "absorption_of_a_small_sphere_in_water_um2_per_um3": {"400 to 700 nm": 19, "700 to 1350 nm": 4.1}, "mean_interband_ε2_from_800_to_2500_nm": 39}, "structure": {"cell": {"a": 4.188, "c": 9.081}, "sites": [["Y", "1a", 0, 0, 0], ["Y", "1b", 0, 0, 0.5], ["Pd", "1c", 0.5, 0.5, 0], ["Pd", "4i", 0, 0.5, 0.2237], ["Ge", "2h", 0.5, 0.5, 0.3668]], "relaxed_in": "r²SCAN", "starting_structure": "a calculated one from the Alexandria database"}, "ground_state": {"method": "r²SCAN", "program": "dft", "energy_above_hull_meV_per_atom": 12, "magnetic_order": "none"}, "notes_on_the_results": {"notes": ["The free electrons' plasma energy is 3.43 eV (3.5 across c and 3.2 along c). The mean ε₁ first rises through zero at 0.43 eV, but with an ε₂ of 63 that is too damped to count as a plasmon. The lowest zero that is sharp, or has little loss, is the plasmon at 12.87 eV.", "Up to 8 eV, the mean ε₂ of the transitions between bands has local peaks of 57 at 0.6 eV and 9.7 at 4.6 eV. It is already over 1 at 0.3 eV, the lowest energy that is looked at, so no onset is given. A clear window, in which it stays under 1 just above the plasmon, is looked for only where the plasmon lies under 5 eV.", "At 633 nm, depending on the polarisation, it reflects 65% across c and 67% along c, a contrast of 2 points.", "The absorption of a small sphere of it in water has no strong, clear peak between 0.5 and 5 eV, but rises to 66 μm² per μm³ by 5 eV. The sphere's plasmon needs ε₁ near −3.5 and a small ε₂.", "From 4.69 eV to 5.73 eV, ε₁ is negative for one polarisation and positive for another, and that is the widest of several such stretches. But to count as hyperbolic it has to be larger in size than ε₂ in both, and no such range is 0.05 eV wide. Within that stretch it comes nearest at 5.04 eV, where ε is −1.7 + 6.8i across c and 1.3 + 7.3i along c."]}, "run_times": {"this_property": ["r²SCAN single point with independent-particle optics (9 atoms, 384 k-points, 192-point k-mesh for the optics, 154 bands, k·p interpolation between the k-points): 89 s on 4 vCPUs (AMD EPYC)."]}}